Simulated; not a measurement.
{"series": "Permittivity and gap: anatase TiO₂ with n times 1 La for Ti and 1 interstitial Li, in the lowest arrangement found, stress-free", "what_changes": "the share", "about": "These values are gathered from the members' own records, and the series may have further members that aren't given here. A pair of members is compared in the methods that have both. The methods disagree on it if two put it in opposite orders, each by more than any stated margin, and it's otherwise too close to tell if one is within that margin. Signs are counted likewise. A percentage is null where the mean size is within the margin. Agreement between methods doesn't show that they're right.", "quantities": [{"quantity": "1000 over the mean static permittivity", "methods_and_checks": [{"for": ["n = 0"], "about": "DFT in VASP at 0 K, in small ordered cells, from structures that the learned potential PET-MAD proposed. Each functional has its own relaxations. A ferroelectric cell's permittivity is that of one frozen domain. So a dopant or strain that makes it more polar can lower it here, and yet raise it at room temperature, by bringing the Curie point nearer. No such permittivity has a check against measurements. Of the checks against measurements that bear on such cells, r²SCAN+rVV10 passed 1 and missed 2, as the members' records say."}, {"for": ["n = 1 in 16 formula units, Ti₁₅LaLiO₃₂", "n = 1 in 8 formula units, Ti₇LaLiO₁₆", "n = 2 in 8 formula units, Ti₆La₂Li₂O₁₆"], "about": "DFT in VASP at 0 K, in small ordered cells, from structures that the learned potential PET-MAD proposed. Each functional has its own relaxations. A ferroelectric cell's permittivity is that of one frozen domain. So a dopant or strain that makes it more polar can lower it here, and yet raise it at room temperature, by bringing the Curie point nearer. No such permittivity has a check against measurements. Of the checks against measurements that bear on such cells, r²SCAN+rVV10 passed 1 and missed 3, as the members' records say. It missed the check of changes with doping and alloying. A doped cell is one arrangement in one shape of cell, either of which can decide the sign of a change."}], "members": [{"member": "n = 0", "r²SCAN+rVV10": 21.0, "PBEsol": 19.3, "LDA": 22.4}, {"member": "n = 1 in 16 formula units, Ti₁₅LaLiO₃₂", "note": "By formal charges, its ions' shifts give a polarisation in µC/cm² of 3.5 in r²SCAN+rVV10, 3.6 in PBEsol and 3.3 in the LDA. Its own record lists a doubt.", "r²SCAN+rVV10": 24.6, "PBEsol": 22.8, "LDA": 26.0}, {"member": "n = 1 in 8 formula units, Ti₇LaLiO₁₆", "note": "By formal charges, its ions' shifts give a polarisation in µC/cm² of 12.2 in r²SCAN+rVV10, 12.2 in PBEsol and 12.6 in the LDA. Its own record lists a doubt.", "r²SCAN+rVV10": 28.7, "PBEsol": 26.7, "LDA": 26.8}, {"member": "n = 2 in 8 formula units, Ti₆La₂Li₂O₁₆", "note": "As the cell repeats, its added La and Li atoms form endless rows of sites under 4 Å apart. Its own record lists a doubt.", "r²SCAN+rVV10": 24.0, "PBEsol": 24.7, "LDA": 25.9}], "agreement": {"margin": 0.4, "all methods": {"on_each_member's_sign": {"agree": 4, "disagree": 0}, "on_each_pair's_order": {"agree": 5, "disagree": 1}}, "PBEsol against r²SCAN+rVV10": {"on_each_member's_sign": {"agree": 4, "disagree": 0}, "on_each_pair's_order": {"agree": 5, "disagree": 1}, "mean_difference": -1.2, "mean_absolute_difference_as_percent_of_the_mean_size": 6.3, "mean_absolute_difference_in_changes_between_members_as_percent_of_their_mean_size": 34.6}, "LDA against r²SCAN+rVV10": {"on_each_member's_sign": {"agree": 4, "disagree": 0}, "on_each_pair's_order": {"agree": 5, "disagree": 0, "too_close_to_tell": 1}, "mean_difference": 0.7, "mean_absolute_difference_as_percent_of_the_mean_size": 6.7, "mean_absolute_difference_in_changes_between_members_as_percent_of_their_mean_size": 48.1}}}, {"quantity": "the permittivity between fields of ±1 MV/cm along the most polarisable axis", "methods_and_checks": [{"for": ["n = 0"], "about": "DFT in VASP at 0 K, in small ordered cells, from structures that the learned potential PET-MAD proposed. Each functional has its own relaxations. Of the checks against measurements that bear on such cells, r²SCAN+rVV10 passed none and missed 1, as the members' records say."}, {"for": ["n = 1 in 16 formula units, Ti₁₅LaLiO₃₂", "n = 1 in 8 formula units, Ti₇LaLiO₁₆", "n = 2 in 8 formula units, Ti₆La₂Li₂O₁₆"], "about": "DFT in VASP at 0 K, in small ordered cells, from structures that the learned potential PET-MAD proposed. Each functional has its own relaxations. Of the checks against measurements that bear on such cells, r²SCAN+rVV10 passed none and missed 1, as the members' records say. A doped cell is one arrangement in one shape of cell, either of which can decide the sign of a change."}], "members": [{"member": "n = 0", "r²SCAN+rVV10": 57.3, "PBEsol": 62.6, "LDA": 53.1}, {"member": "n = 1 in 16 formula units, Ti₁₅LaLiO₃₂", "note": "Its own record lists a doubt.", "r²SCAN+rVV10": 50.7, "PBEsol": 55.2, "LDA": 48.1}, {"member": "n = 1 in 8 formula units, Ti₇LaLiO₁₆", "note": "Its own record lists a doubt.", "r²SCAN+rVV10": 49.7, "PBEsol": 55.4, "LDA": 54.1}, {"member": "n = 2 in 8 formula units, Ti₆La₂Li₂O₁₆", "note": "As the cell repeats, its added La and Li atoms form endless rows of sites under 4 Å apart. Its own record lists a doubt.", "r²SCAN+rVV10": 60.5, "PBEsol": 54.9, "LDA": 53.2}], "agreement": {"margin": 1.6, "all methods": {"on_each_member's_sign": {"agree": 4, "disagree": 0}, "on_each_pair's_order": {"agree": 1, "disagree": 1, "too_close_to_tell": 4}}, "PBEsol against r²SCAN+rVV10": {"on_each_member's_sign": {"agree": 4, "disagree": 0}, "on_each_pair's_order": {"agree": 2, "disagree": 1, "too_close_to_tell": 3}, "mean_difference": 2.47, "mean_absolute_difference_as_percent_of_the_mean_size": 9.7, "mean_absolute_difference_in_changes_between_members_as_percent_of_their_mean_size": 89.0}, "LDA against r²SCAN+rVV10": {"on_each_member's_sign": {"agree": 4, "disagree": 0}, "on_each_pair's_order": {"agree": 2, "disagree": 0, "too_close_to_tell": 4}, "mean_difference": -2.42, "mean_absolute_difference_as_percent_of_the_mean_size": 8.5, "mean_absolute_difference_in_changes_between_members_as_percent_of_their_mean_size": 94.1}}}, {"quantity": "the gap, in eV", "methods_and_checks": [{"for": ["n = 0"], "about": "DFT in VASP at 0 K, in small ordered cells, from structures that the learned potential PET-MAD proposed. Each functional has its own relaxations, but for the hybrids and any G₀W₀, which are on the r²SCAN+rVV10 structures. Of the checks against measurements that bear on such cells, HSE06 passed 1 and missed none, as the members' records say."}, {"for": ["n = 1 in 16 formula units, Ti₁₅LaLiO₃₂", "n = 1 in 8 formula units, Ti₇LaLiO₁₆", "n = 2 in 8 formula units, Ti₆La₂Li₂O₁₆"], "about": "DFT in VASP at 0 K, in small ordered cells, from structures that the learned potential PET-MAD proposed. Each functional has its own relaxations, but for the hybrids and any G₀W₀, which are on the r²SCAN+rVV10 structures. Of the checks against measurements that bear on such cells, HSE06 passed 1 and missed none, as the members' records say. A doped cell is one arrangement in one shape of cell, either of which can decide the sign of a change."}], "members": [{"member": "n = 0", "r²SCAN+rVV10": 2.55, "PBEsol": 2.14, "LDA": 2.11, "HSE06": 3.69, "dielectric-dependent hybrid": 3.5, "G₀W₀": 3.91}, {"member": "n = 1 in 16 formula units, Ti₁₅LaLiO₃₂", "note": "Its own record lists a doubt.", "r²SCAN+rVV10": 2.44, "PBEsol": 2.06, "LDA": 2.02, "HSE06": 3.59, "dielectric-dependent hybrid": 3.53}, {"member": "n = 1 in 8 formula units, Ti₇LaLiO₁₆", "note": "Its own record lists a doubt.", "r²SCAN+rVV10": 2.19, "PBEsol": 1.83, "LDA": 1.72, "HSE06": 3.33, "dielectric-dependent hybrid": 3.39}, {"member": "n = 2 in 8 formula units, Ti₆La₂Li₂O₁₆", "note": "As the cell repeats, its added La and Li atoms form endless rows of sites under 4 Å apart. Its own record lists a doubt.", "r²SCAN+rVV10": 2.42, "PBEsol": 2.03, "LDA": 1.96, "HSE06": 3.56, "dielectric-dependent hybrid": 3.66}], "agreement": {"margin": 0.02, "all methods": {"on_each_member's_sign": {"agree": 4, "disagree": 0}, "on_each_pair's_order": {"agree": 3, "disagree": 3}}, "PBEsol against r²SCAN+rVV10": {"on_each_member's_sign": {"agree": 4, "disagree": 0}, "on_each_pair's_order": {"agree": 5, "disagree": 0, "too_close_to_tell": 1}, "mean_difference": -0.385, "mean_absolute_difference_as_percent_of_the_mean_size": 16.0, "mean_absolute_difference_in_changes_between_members_as_percent_of_their_mean_size": 14.5}, "LDA against r²SCAN+rVV10": {"on_each_member's_sign": {"agree": 4, "disagree": 0}, "on_each_pair's_order": {"agree": 5, "disagree": 0, "too_close_to_tell": 1}, "mean_difference": -0.447, "mean_absolute_difference_as_percent_of_the_mean_size": 18.6, "mean_absolute_difference_in_changes_between_members_as_percent_of_their_mean_size": 15.5}, "HSE06 against r²SCAN+rVV10": {"on_each_member's_sign": {"agree": 4, "disagree": 0}, "on_each_pair's_order": {"agree": 5, "disagree": 0, "too_close_to_tell": 1}, "mean_difference": 1.14, "mean_absolute_difference_as_percent_of_the_mean_size": 47.6, "mean_absolute_difference_in_changes_between_members_as_percent_of_their_mean_size": 2.7}, "dielectric-dependent hybrid against r²SCAN+rVV10": {"on_each_member's_sign": {"agree": 4, "disagree": 0}, "on_each_pair's_order": {"agree": 3, "disagree": 2, "too_close_to_tell": 1}, "mean_difference": 1.12, "mean_absolute_difference_as_percent_of_the_mean_size": 46.7, "mean_absolute_difference_in_changes_between_members_as_percent_of_their_mean_size": 89.1}}}]}